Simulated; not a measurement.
{"formula": "Nb2Zn2Al", "space_group": "Cmmm", "property": "plasma frequency and Fermi velocity", "method": {"name": "r²SCAN", "program": "The DFT code and BoltzTraP2 26.3.1", "known_error": "In our tests on 28 metals, its plasma frequencies missed the measured ones by 13% in the median and were mostly too high, most of all in the magnets Fe and FeSn, at 1.7 and 2.6 times the measured."}, "notes": ["BoltzTraP2 interpolated the bands from 2926 irreducible k-points. The sums over the Fermi surface are at 300 K, without spin–orbit coupling. The plasma frequency is Drude's, unscreened. All electrons are taken to have one mean free path λ, which isn't calculated. Correlations that make electrons heavier are left out."], "structure": {"cell": {"a": 4.228, "b": 12.837, "c": 2.915}, "sites": [["Nb", "4i", 0, 0.1059, 0], ["Zn", "4j", 0, 0.2993, 0.5], ["Al", "2c", 0.5, 0, 0.5]], "relaxed_in": "r²SCAN", "starting_structure": "a calculated one from the Alexandria database"}, "values": {"plasma_frequency_eV": 3.64, "rms_fermi_velocity_1e5_m_per_s": 4.15, "resistivity_times_mean_free_path_1e-16_ohm_m2": 16.5, "lowest_plasma_frequency_eV": 3.48, "highest_plasma_frequency_eV": 3.92, "resistivity_times_mean_free_path_along_best_axis_1e-16_ohm_m2": 15.9, "resistivity_times_mean_free_path_along_worst_axis_1e-16_ohm_m2": 16.9}, "ground_state": {"method": "r²SCAN", "program": "dft", "energy_above_hull_meV_per_atom": 105, "magnetic_order": "none"}, "notes_on_the_results": {"notes": ["The plasma frequency is 3.92 eV along c, 3.49 along b and 3.48 along a, with a root mean square of 3.64. On their own k-mesh, these sums have 0.47 states per eV and atom at the Fermi level.", "The resistivity times λ is 15.9 × 10⁻¹⁶ Ω m² along c, 16.8 along a and 16.9 along b, with a harmonic mean of 16.5."]}, "run_times": {"this_property": ["r²SCAN single point with band energies, 5 runs (5 atoms, 540 k-points): from 12 s to 20 s (both of those: bands at 320 k-points) on 4 vCPUs (Intel Xeon), summing to 82 s.", "r²SCAN single point with band energies, 2 runs (5 atoms, 540 k-points): 9 s (bands at 2,926 k-points) and 10 s (bands at 994 k-points) on 16 vCPUs.", "BoltzTraP2, band interpolation and Boltzmann transport, 4 runs (5 atoms): from 3 s (3 bands, 161 irreducible k-points) to 51 s (4 bands, 2,926 irreducible k-points) on 4 vCPUs (AMD EPYC), summing to 64 s.", "Together these used 15 vCPU-minutes."]}}